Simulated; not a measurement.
{"formula": "BiIn2IrO8", "space_group": "Cmmm", "property": "phonon spectrum", "method": {"name": "harmonic phonons by finite displacements in r²SCAN", "program": "The DFT code for the forces and phonopy 4.13 for the interpolation, with our own scripts for the force constants and sums", "known_error": "In our tests of r²SCAN on magnetic insulators, mostly with a U, the highest optical frequency at Γ, without any longitudinal shift, was typically 1% from the measured one and at worst 35% (17 crystals), and the entropy, which lacks the spins' part, up to 22% too low (4)."}, "notes": ["The force constants are from frozen waves at 8 distinct wavevectors, on a superlattice that is at least 9 Å across.", "Its magnetic state has less symmetry than its space group, as has any distortion that comes with it, which can split modes, and where it makes two kinds of one named point, the softer is listed.", "The LO–TO splitting is from Born charges and ε∞ found by perturbation theory with PBEsol+U, on the crystal as relaxed in PBEsol+U, with a U of 2.5 eV on Ir, so the longitudinal modes and the highest frequency are less sure than the rest.", "On a superlattice under 10 Å across the displacements may be off by 5% or more, since it has few of the long waves on which they rest.", "The sums over the modes are given whether or not the crystal survives to each temperature, and leave out anharmonicity, thermal expansion and the spins' part.", "An instability between the calculated wavevectors could be missed, as could a weak one to a uniform strain.", "The Debye temperature is that of a Debye spectrum with the same mean frequency, and can lie far from the usual one, which rests on the sound waves.", "The dispersion's lines are in the reciprocal axes of the conventional cell, and run from Γ up to the wave that doubles the primitive cell. A point with * is interpolated, which is least sure for the lowest branches, and can make a real mode imaginary. At ζ = 0 the longitudinal modes have their shift for that direction. On a superlattice under 10 Å across, a low mode with * can be off by half or more, as one was in our test of HfVGe. The moments make some equivalent directions unlike. Each line is only one of those, and its indices don't say which.", "Wavevectors q are in the reciprocal axes of the conventional cell.", "The vibrations are calculated without spin–orbit coupling, which can shift them with such heavy atoms.", "The remaining notes are on the crystal's structure and ground state.", "The magnetic orders were compared without spin–orbit coupling, which is strong on Ir, and can change which is lowest.", "r²SCAN can choose the wrong magnetic order, or give one to a crystal that really has none."], "caution": "The crystal's structure or ground state is in some doubt; see the notes after the results.", "values": {"has_imaginary_modes": false, "highest_frequency_cm-1": 754, "optical_frequencies_at_gamma_cm-1": [87, 96, 104, 122, 139, 154, 167, 192, 193, 218, 241, 250, 260, 282, 290, 318, 347, 422, 424, 457, 457, 494, 497, 512, 519, 547, 552, 597, 598, 605, 654, 674, 750], "frequencies_at_zone_boundary_cm-1": {"q = (1, 0, 1/2)": [49, 76, 94, 100, 128, 149, 157, 166, 167, 181, 184, 190, 193, 210, 237, 260, 280, 291, 296, 333, 441, 452, 465, 476, 481, 487, 489, 498, 533, 545, 594, 600, 638, 675, 703, 726], "q = (1, 0, 0)": [52, 58, 75, 89, 97, 115, 128, 151, 168, 188, 196, 197, 199, 245, 253, 253, 257, 293, 300, 359, 426, 441, 460, 464, 468, 478, 505, 518, 523, 550, 597, 615, 661, 662, 702, 742], "q = (0, 0, 1/2)": [56, 73, 77, 80, 144, 146, 155, 157, 160, 165, 175, 178, 184, 189, 220, 258, 288, 305, 310, 339, 433, 468, 469, 480, 480, 501, 520, 534, 547, 552, 588, 601, 604, 637, 702, 741], "q = (1/2, 1/2, 0)": [77, 90, 107, 110, 121, 125, 129, 131, 144, 159, 168, 181, 214, 250, 251, 268, 273, 288, 329, 344, 418, 436, 451, 469, 470, 482, 520, 523, 546, 570, 611, 612, 651, 663, 712, 734], "q = (1/2, 1/2, 1/2)": [86, 111, 115, 118, 127, 130, 142, 147, 152, 168, 173, 200, 208, 212, 223, 268, 280, 284, 317, 326, 420, 464, 471, 477, 482, 492, 499, 505, 520, 568, 596, 610, 652, 689, 694, 708]}, "dispersion_cm-1": {"(ζ, 0, 0)": {"ζ = 0": [0, 0, 0, 87, 96, 104, 122, 139, 159, 167, 193, 218, 221, 241, 250, 260, 282, 290, 338, 347, 422, 424, 457, 457, 494, 497, 512, 528, 547, 597, 598, 605, 654, 674, 676, 750], "ζ = 1/2*": [47, 72, 98, 107, 113, 130, 133, 137, 145, 156, 183, 201, 216, 243, 250, 270, 273, 290, 332, 343, 412, 457, 461, 462, 465, 474, 511, 538, 545, 590, 597, 608, 658, 662, 713, 727], "ζ = 1": [52, 58, 75, 89, 97, 115, 128, 151, 168, 188, 196, 197, 199, 245, 253, 253, 257, 293, 300, 359, 426, 441, 460, 464, 468, 478, 505, 518, 523, 550, 597, 615, 661, 662, 702, 742]}, "(0, ζ, 0)": {"ζ = 0": [0, 0, 0, 87, 104, 108, 122, 139, 154, 180, 192, 218, 232, 241, 250, 260, 282, 305, 318, 347, 422, 424, 457, 457, 494, 497, 512, 519, 547, 552, 597, 598, 654, 674, 674, 750], "ζ = 1/2*": [35, 56, 97, 97, 116, 118, 130, 132, 154, 163, 190, 199, 205, 251, 252, 258, 268, 302, 304, 355, 425, 436, 444, 449, 487, 493, 518, 518, 523, 551, 594, 612, 651, 670, 691, 754], "ζ = 1": [52, 58, 75, 89, 97, 115, 128, 151, 168, 188, 196, 197, 199, 245, 253, 253, 257, 293, 300, 359, 426, 441, 460, 464, 468, 478, 505, 518, 523, 550, 597, 615, 661, 662, 702, 742]}, "(0, 0, ζ)": {"ζ = 0": [0, 0, 0, 87, 96, 104, 126, 139, 154, 167, 192, 193, 218, 250, 252, 260, 282, 290, 318, 347, 424, 457, 457, 480, 494, 512, 512, 519, 552, 552, 597, 598, 605, 659, 674, 750], "ζ = 1/4*": [34, 41, 87, 89, 98, 108, 142, 151, 155, 170, 186, 190, 195, 223, 244, 259, 289, 295, 314, 343, 438, 439, 476, 480, 495, 498, 516, 529, 550, 552, 591, 600, 605, 646, 690, 746], "ζ = 1/2": [56, 73, 77, 80, 144, 146, 155, 157, 160, 165, 175, 178, 184, 189, 220, 258, 288, 305, 310, 339, 433, 468, 469, 480, 480, 501, 520, 534, 547, 552, 588, 601, 604, 637, 702, 741]}}, "density_of_states": {"bin_width_cm-1": 40, "percent_of_modes": [0, 4, 9, 12, 9, 5, 7, 6, 4, 0, 3, 9, 8, 5, 4, 4, 5, 3, 3]}, "mean_frequency_cm-1": 349, "mean_frequency_by_element_cm-1": {"Bi": 147, "In": 172, "Ir": 206, "O": 437}, "debye_temperature_of_the_mean_frequency_K": 670, "widest_gap_cm-1": 52, "branch_groups": [{"branches": 20, "range_cm-1": [0, 359], "kinetic_energy_percent": {"O": 43, "In": 29, "Bi": 15, "Ir": 13}}, {"branches": 16, "range_cm-1": [411, 754], "kinetic_energy_percent": {"O": 96}}], "zero_point_energy_meV_per_atom": 65.0, "vibrational_free_energy_meV_per_atom": {"50 K": 65, "100 K": 63, "200 K": 53, "298 K": 36, "600 K": -54, "1000 K": -228}, "vibrational_entropy_J_per_K_mol_atoms": {"50 K": 1.5, "100 K": 5.4, "200 K": 13.6, "298 K": 20.5, "600 K": 35.5, "1000 K": 47.7}, "isochoric_heat_capacity_J_per_K_mol_atoms": {"50 K": 3.3, "100 K": 8.4, "200 K": 15.3, "298 K": 19.2, "600 K": 23.2, "1000 K": 24.3}, "isochoric_specific_heat_at_298_K_J_per_g_K": 0.303, "mean_on_site_force_constant_N_per_m": {"Bi": 382, "In": 256, "Ir": 683, "O": 210}, "rms_displacement_along_one_axis_at_298_K_Å": {"Bi": 0.062, "In": 0.065, "Ir": 0.051, "O": 0.085}, "rms_displacement_along_one_axis_at_0_K_Å": {"Bi": 0.027, "In": 0.033, "Ir": 0.025, "O": 0.057}, "rms_displacement_by_axis_at_298_K_Å": {"Bi": {"a": 0.057, "b": 0.076, "c": 0.052}, "In": {"a": 0.071, "b": 0.068, "c": 0.055}, "Ir": {"a": 0.054, "b": 0.054, "c": 0.046}, "O": {"a": 0.085, "b": 0.1, "c": 0.068}}}, "structure": {"cell": {"a": 6.732, "b": 6.913, "c": 6.536}, "sites": [["Bi", "2a", 0, 0, 0], ["In", "4l", 0, 0.5, 0.2564], ["Ir", "2d", 0, 0, 0.5], ["O", "4g", 0.3078, 0, 0], ["O", "4h", 0.2855, 0, 0.5], ["O", "8n", 0, 0.1839, 0.2697]], "relaxed_in": "r²SCAN", "starting_structure": "a calculated one from the Alexandria database"}, "ground_state": {"method": "r²SCAN", "program": "dft", "energy_above_hull_meV_per_atom": 8, "magnetic_order": "antiferromagnetic"}, "notes_on_the_results": {"notes": ["The optical frequencies at Γ are without the shift of the longitudinal modes, which takes none above the highest.", "The zone's boundary is listed only where a wave doubles the cell. The softest mode there has 73% of its kinetic energy on Bi and 19% on In, and moves the atoms mostly along b. Bi moves furthest.", "The forces are those of its calculated antiferromagnetic order at 0 K.", "The remaining notes are on the crystal's structure and ground state.", "Without a U, the gap in r²SCAN of a compound with moments on an open d shell can be several times too narrow."]}, "run_times": {"this_property": ["r²SCAN single point, 102 runs (spin-polarised): from 22 s (24 atoms, 192 k-points) to 2.3 min (48 atoms, 96 k-points) on 16 vCPUs, summing to 1.9 h.", "PBEsol+U single point, 4 runs (24 atoms, spin-polarised): from 9 s (16 k-points, light settings) to 18 s (32 k-points) on 4 vCPUs (AMD EPYC), summing to 53 s.", "PBEsol+U single point, 2 runs (24 atoms, spin-polarised): 13 s (128 k-points) and 16 s (120 k-points) on 16 vCPUs (AMD EPYC).", "PBEsol+U search for the lowest filling of the orbitals, 2 runs (24 atoms, 12 k-points, spin-polarised, light settings): 7 s each on 4 vCPUs (AMD EPYC).", "PBEsol+U relaxation (24 atoms, 54 k-points, spin-polarised, 6 steps): 15 s on 16 vCPUs (AMD EPYC).", "PBEsol+U single point with band energies, 3 runs (24 atoms, 120 k-points, spin-polarised): from 16 s (bands at 15 k-points) to 33 s (bands at 133 k-points) on 16 vCPUs (AMD EPYC), summing to 69 s.", "PBEsol+U DFPT permittivity and Born charges with their ground state (24 atoms, 120 k-points, further k-points of its own for the field's response, spin-polarised): 2.4 min on 16 vCPUs (AMD EPYC).", "phonopy, phonon spectrum and thermal properties from given force constants (12 atoms): 4 s on 4 vCPUs (AMD EPYC).", "phonopy, phonon density of states from given force constants (12 atoms): 2 s on 4 vCPUs (AMD EPYC).", "phonopy, phonon dispersion from given force constants (12 atoms): 2 s on 4 vCPUs (AMD EPYC).", "Together these used 32 vCPU-hours."]}}